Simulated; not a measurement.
{"formula": "La4FeCl5", "space_group": "C2/m", "property": "electric field gradients and quadrupole couplings", "method": {"name": "r²SCAN+rVV10", "program": "dft", "known_error": "In our tests on 74 crystals, none a known magnet or with a U, 83 quadrupole couplings lay typically 10% from the measured ones, but small ones can be far off, and in four salts with nearly degenerate d orbitals Fe's Mössbauer splittings were mostly 1.6 to 3 times too large."}, "notes": ["The gradients are for atoms at rest. Vzz is the tensor's principal value of largest size. A coupling is the size of eQVzz/h, for the isotope's tabulated quadrupole moment Q (Stone, IAEA, INDC(NDS)-0833, 2021). A site's number counts its element's sites in the structure's order.", "The gradients are those of the magnetic state, whose order, uneven filling of the orbitals or slight distortion can give a site a gradient or an asymmetry that the structure's symmetry forbids. Where it makes a site's atoms differ, the largest is given. An NQR line leaves out the hyperfine field of that order, which would split it.", "The remaining notes are on the crystal's structure and ground state.", "Without a U, r²SCAN+rVV10 can turn an insulating oxide or halide with moments into a metal.", "r²SCAN+rVV10 can give a metal moments that are too large, or that the real one lacks, and can choose the wrong order.", "r²SCAN puts the magnetic metals Cr, Fe and Co too low in energy beside many of their compounds, so this crystal's energy above the hull may be too high."], "caution": "Some of these results are doubtful; see the notes after them.", "structure": {"cell": {"a": 17.123, "b": 4.165, "c": 8.933, "beta": 125.78}, "sites": [["La", "4i", 0.159, 0, 0.083], ["La", "4i", 0.4345, 0, 0.6739], ["Fe", "2a", 0, 0, 0], ["Cl", "2c", 0, 0, 0.5], ["Cl", "4i", 0.2401, 0, 0.63], ["Cl", "4i", 0.3579, 0, 0.1604]], "relaxed_in": "r²SCAN+rVV10", "starting_structure": "a calculated one from the Alexandria database"}, "values": {"sites": {"La1": {"Vzz_1e21_V_per_m2": 8.23, "asymmetry": 0.0, "isotope": "139La", "quadrupole_coupling_size_MHz": 41.0, "highest_NQR_line_MHz": 8.79}, "La2": {"Vzz_1e21_V_per_m2": 7.48, "asymmetry": 0.73, "isotope": "139La", "quadrupole_coupling_size_MHz": 37.3, "highest_NQR_line_MHz": 7.54}, "Fe": {"Vzz_1e21_V_per_m2": 13.3, "asymmetry": 0.76}, "Cl1": {"Vzz_1e21_V_per_m2": -8.66, "asymmetry": 0.23, "Vzz_axis": "at 90° to its shortest bond (to La)", "isotope": "35Cl", "quadrupole_coupling_size_MHz": 17.1, "highest_NQR_line_MHz": 8.63}, "Cl2": {"Vzz_1e21_V_per_m2": -3.59, "asymmetry": 0.64, "Vzz_axis": "at 70° to its shortest bond (to La)", "isotope": "35Cl", "quadrupole_coupling_size_MHz": 7.1, "highest_NQR_line_MHz": 3.79}, "Cl3": {"Vzz_1e21_V_per_m2": 2.55, "asymmetry": 0.41, "Vzz_axis": "along a (towards a neighbouring La)", "isotope": "35Cl", "quadrupole_coupling_size_MHz": 5.04, "highest_NQR_line_MHz": 2.59}}}, "ground_state": {"method": "r²SCAN+rVV10", "program": "dft", "energy_above_hull_meV_per_atom": 48, "magnetic_order": "ferromagnetic", "kind_of_order_is_decided_in_this_method": false}, "notes_on_the_results": {"notes": ["By Löwdin's projections, Cl1's p orbital along the axis of Vzz holds 1.92 electrons, and the two across it 1.79 each on average; Cl2's p orbital along the axis of Vzz holds 1.85 electrons, and the two across it 1.79 each on average; Cl3's p orbital along the axis of Vzz holds 1.76 electrons, and the two across it 1.81 each on average. These counts move charge from anions to cations, so they compare only between sites with like neighbours, and to about 0.03 electron. In our tests an imbalance of under 0.2 electron followed the gradient poorly.", "At La1, La2 and Fe, a coarser mesh of k-points may change the gradient by up to a quarter, or by 0.04 × 10²¹ V/m² where it is small.", "The remaining notes are on the crystal's structure and ground state.", "The crystal's relaxation moved far from the starting structure.", "The magnetic order is undecided, since the lowest states are too close to rank with confidence."]}, "run_times": {"this_property": ["r²SCAN+rVV10 single point with electric field gradients, 2 runs (10 atoms, spin-polarised): 2.6 min (756 k-points) and 3.8 min (1,440 k-points) on 16 vCPUs (Intel Xeon).", "r²SCAN+rVV10 single point (10 atoms, 432 k-points, spin-polarised): 2.2 min on 16 vCPUs (Intel Xeon).", "Together these used 2.3 vCPU-hours."]}}